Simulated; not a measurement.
{"film": "amorphous In–Ga–Zn oxide (In:Ga:Zn = 1:3:6)", "defect": "one H in an oxygen vacancy", "method": "Plane-wave PAW DFT in VASP 6.6.1, with the potentials In_d, Ga_d_GW, Zn, O and H, at 450 eV, in a periodic amorphous cell of about 72 metal atoms, made self-consistent at the one k-point (¼, ¼, ¼). Each run begins with a rough one in PBEsol, which in a charged cell gives a BRMIX warning, as it starts from neutral atoms. Every run is a single point at a structure that r²SCAN relaxed in our DFT code, in a cell that a learned potential had quenched. A defect's structure is a minimum from a search about one site. It needn't be the lowest there, nor its charge the stable one. The cell has one defect for about 100 O, and a uniform background cancels any charge. Its O are matched to the perfect film's by the least movement, which also names any vacant site, and a distance from the defect is from the nearest of that site and its H. r²SCAN and LAK are meta-GGAs, and HSE06 is a screened hybrid. A shift is a core electron's binding energy, as XPS sees it, less its element's mean in the perfect cell. An initial-state shift has no hole, and is that of the depth of r²SCAN's 1s level, for the metals too. A shift with the hole comes from the cost in total energy of taking an electron from one atom's O 1s, In 3d, Ga 2p or Zn 2p shell and out of the cell, while the valence electrons relax, without spin, and the atoms and the other core electrons are held. That cost less the 1s level's depth is set against its mean over eight O, or two atoms of that metal, drawn at random from the perfect cell, and the difference is added to the initial-state shift. A defect's cell is aligned with the perfect one on the levels of the half of the atoms that lie furthest from the defect. The atoms described are any hydroxyl's O, the nearest metal to any H on metal and, where electrons are trapped, the nearby metal or pair of metals whose spheres gain most s electrons in r²SCAN. Beside an H, those must also match the metals that hold the electrons in our DFT code. If that leaves no O or no metal, the most changed one is added, which is that within 4 Å whose 1s level the defect moves most, up or down. In, Ga and Zn count as bonded to O within 2.65, 2.35 and 2.5 Å, and to H within 2.45, 2.2 and 2.25, and H to O within 1.3.", "film's_making": "The film is modelled by 8 cubic, periodic and stoichiometric cells of 154 atoms, with no surface and no hydrogen of their own. A learned potential cooled each from a melt, at 10 K/ps from 1,900 to 700 K, at no pressure. r²SCAN relaxed the cells to zero pressure, though a cube keeps a shear stress of about 1 GPa, and aged them: it put a vacancy (neutral, and +2) or a proton at each O, or a hydride beside each metal atom, relaxed, undid that and relaxed again, and kept any form that was over 0.04 eV lower with no O–O or metal–metal bond. A wider search can still find lower ones. A sputtered or ALD film isn't made so, and its structure may differ.", "known_errors": "An initial-state shift can have the wrong sign beside a defect: in our first 450 or so defects, r²SCAN's hole added 0.4 to 1.0 eV at a hydroxyl, and took 0.3 to 1.0 eV from a metal with trapped electrons, 0.2 ± 0.1 from a hydride's metal and 0.1 ± 0.2 from an O beside a vacancy. Beside a charged defect that was alone, with no free carriers, the shifts would be roughly 0.2 eV higher for each positive charge and lower for each negative one, which can be 100% of them, and that isn't added. The few drawn atoms leave the zero of the shifts with a hole unsure by about 0.04 eV, or 8% of a shift of 0.5 eV. In five defects' cells, a cutoff of 600 eV or four k-points moved r²SCAN's shifts by at most 0.01 eV, or 2% of their mean size. Between gases, such shifts were within about 5% of those of PySCF with all electrons, though each metal had only two or three gases. No larger cell was tried, and no second code has repeated a film.", "lab_check": "Against hydroxyls' measured O 1s shifts in eight crystalline hydroxides and oxyhydroxides, r²SCAN's were 14% (0.16 eV) off on average, mostly too small, which passes our bar of 25%. LAK's and HSE06's were 12% off. In amorphous InGaZnO₄, ZnGa₂O₄ and ZnAl₂O₄, seven separations of O 1s from a metal's line, less the same in that metal's own oxide, were 92% (0.23 eV) off in r²SCAN, which misses that bar, though the sources themselves scatter by 0.1 to 0.3 eV. The shifts of metal–metal bonds in GaSe and InSe had the right sign and were 33% too small, but are too few for a test. No shift at a vacancy or a hydride was checked.", "series": "XPS shifts: single H atoms in oxygen vacancies in amorphous In–Ga–Zn oxide (In:Ga:Zn = 1:3:6)", "cell": {"name": "cell 3, site 112", "atoms_with_no_defect": "In7 Ga21 Zn42 O84", "side_Å": 12.53, "film's_density_g/cm³": 5.44}, "charge": "+1", "hydrogen_is": "H on metal", "metals_about_the_vacant_site_in_the_perfect_film": "GaZn3", "atoms_within_4_Å_of_the_defect_or_described_below,_by_their_numbers_in_this_cell,_xyz_in_Å": "the vacant site: -0.46 -0.37 -0.35; H 153: 0.00 0.00 0.00; Zn 42: -0.14 -1.53 0.89; Zn 54: 0.57 0.39 -1.70; Zn 68: -0.72 1.32 1.06; O 104: -1.21 0.22 -2.65; O 149: -2.02 -2.01 1.14; Ga 17: -1.97 -1.49 -2.52; Zn 29: -3.18 -0.48 0.60; O 118: 1.10 -2.80 0.30; O 86: -1.61 2.48 -0.19; O 109: 2.15 -0.64 -2.04; O 120: 0.42 1.75 2.48; O 141: -2.27 0.62 1.99; O 87: 0.17 -1.26 2.82; O 95: -3.36 -1.16 -1.37; Zn 62: -2.27 1.82 -1.92; O 85: 0.66 2.32 -2.21; O 83: -0.96 -2.99 -2.27; O 79: 2.86 1.80 -0.57; Zn 66: 1.29 0.29 3.28; Ga 25: 3.45 0.13 -0.99; O 121: 3.57 -0.96 0.55; Zn 34: 0.44 -4.05 -0.92; In 1: -1.97 -1.12 3.18; Ga 11: 2.81 -2.69 0.84; Zn 30: -0.42 3.77 -1.25", "atoms": [{"line": "O 1s of atom 104", "is": "the most changed O within 4 Å", "neighbours_(and_how_many_O_each_metal_has)": "Ga at 1.88 Å (4 O), Zn at 2.03 Å (3 O), Zn at 2.06 Å (4 O), Zn at 2.34 Å (5 O)", "from_the_defect_Å": 2.49, "in_the_perfect_film": "Ga at 1.90 Å (4 O), Zn at 1.99 Å (4 O), Zn at 2.05 Å (5 O), Zn at 2.21 Å (4 O)", "moved_from_there_Å": 0.27, "initial-state_shift_in_r²SCAN_eV": 0.64, "of_which_the_change_from_the_perfect_film_eV": 0.62, "shift_with_the_hole_eV": {"r²SCAN": 0.4, "LAK": 0.41, "HSE06": 0.41}}, {"line": "Zn 2p of atom 42", "is": "the nearest metal to an H on metal", "neighbours": "O at 1.87, 1.96 and 1.98 Å; H at 1.77 Å; nearest metal Zn at 2.91 Å", "from_the_defect_Å": 1.72, "in_the_perfect_film": "O at 1.88, 1.96, 1.96 and 2.02 Å; nearest metal In at 2.94 Å", "moved_from_there_Å": 0.3, "initial-state_shift_in_r²SCAN_eV": 0.49, "of_which_the_change_from_the_perfect_film_eV": 0.7, "shift_with_the_hole_eV": {"r²SCAN": 0.14, "LAK": 0.1, "HSE06": 0.14}}], "other_atoms_within_4_Å": {"columns": "the atom (and its neighbours), its distance from the defect in Å, its initial-state shift in r²SCAN, and the change in that from the perfect film, in eV", "rows": ["Zn 54 (3 O and 1 H, was 4 O) 1.84 0.68 0.55", "Zn 68 (3 O and 1 H, was 4 O) 1.84 0.20 0.85", "O 149 (InZn3) 2.71 -0.06 0.20", "Ga 17 (4 O) 2.88 0.80 0.68", "Zn 29 (4 O, was 5 O) 2.88 0.24 0.22", "O 118 (GaZn2) 2.96 -0.09 -0.01", "O 86 (Zn4) 2.97 0.00 0.26", "O 109 (GaZn2) 3.03 -0.16 0.16", "O 120 (Zn3) 3.06 -0.50 -0.01", "O 141 (InZn3) 3.08 -0.60 0.07", "O 87 (InZn3) 3.09 -0.10 -0.29", "O 95 (InGa2Zn) 3.17 0.23 0.31", "Zn 62 (4 O) 3.25 0.50 0.38", "O 85 (GaZn3) 3.28 0.16 0.14", "O 83 (GaZn3) 3.29 0.29 0.15", "O 79 (Ga2Zn) 3.43 -0.22 0.13", "Zn 66 (4 O, was 3 O) 3.53 -0.11 -0.39", "Ga 25 (4 O) 3.59 -0.23 0.07", "O 121 (Ga3) 3.74 0.55 -0.08", "Zn 34 (4 O) 3.83 0.08 -0.08", "In 1 (6 O, was 5 O) 3.90 -0.41 -0.11", "Ga 11 (4 O) 3.98 -0.05 -0.04", "Zn 30 (4 O) 3.99 0.04 0.11"]}, "initial-state_shifts_in_r²SCAN_of_the_cell's_83_O": {"mean_change_from_the_perfect_film_of_the_13_within_4_Å_eV": 0.13, "greatest_eV": {"here": 1.11, "at_the_same_sites_in_the_perfect_film": 1.12}, "number_over_+0.8_eV": {"here": 2, "at_the_same_sites_in_the_perfect_film": 1}}, "rough_addition_to_the_shifts_beside_the_defect_if_it_were_alone,_with_no_background_or_free_carriers,_as_a_point_charge_in_the_film's_calculated_static_permittivity_eV": 0.23, "mean_seconds_for_one_hole_on_16_vCPUs,_with_the_last_two_starting_from_r²SCAN's_orbitals": {"the start in PBEsol": 214, "r²SCAN": 276, "LAK": 283, "HSE06": 2136}, "run_times": ["r²SCAN ground state, with core levels and field gradients, in VASP, 2 runs (154 atoms): 336 to 355 s each on 16 vCPUs (AMD EPYC).", "single points with a core hole in r²SCAN, then LAK, then HSE06, in VASP, 2 runs (154 atoms): 2,155 to 3,663 s each on 16 vCPUs (AMD EPYC).", "LAK ground state, with core levels and field gradients, in VASP (154 atoms): 515 s on 16 vCPUs (Intel Xeon).", "HSE06 ground state, with core levels and field gradients, in VASP (154 atoms): 3,194 s on 16 vCPUs (Intel Xeon)."]}